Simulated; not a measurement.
{"formula": "Sc(SeH)Se", "space_group": "Pmn2_1", "property": "spin–orbit splittings at the band edges", "method": {"name": "r²SCAN with spin–orbit coupling", "program": "dft", "known_error": "In our tests on 11 semiconductors with no atom heavier than tellurium, r²SCAN's split-off energies were typically 5% under the measured ones (in Carrier and Wei, arXiv:cond-mat/0403409), while its gaps are usually too narrow, and its spin splittings have had only one test against measurement (Sakano et al., arXiv:1205.3005)."}, "notes": ["The bands, and so the gap, were made self-consistent with spin–orbit coupling, with no atom moved.", "Coordinates of k are in the reciprocal axes of the conventional cell."], "caution": "The crystal's structure or ground state is in some doubt; see the notes after the results.", "structure": {"cell": {"a": 3.888, "b": 8.125, "c": 5.332}, "sites": [["Sc", "2a", 0, 0.1236, 0], ["H", "2a", 0, 0.5976, 0.2638], ["Se", "2a", 0, 0.1143, 0.5012], ["Se", "2a", 0, 0.6434, 0.5306]], "relaxed_in": "r²SCAN+rVV10", "starting_structure": "a calculated one from the Alexandria database"}, "values": {"r²SCAN_gap_without_the_coupling_eV": 1.08, "r²SCAN_gap_with_the_coupling_eV": 1.0, "valence_top_at": "Γ", "conduction_bottom_at": "near k = (0.44, 0, 0)", "valence_spin_splitting_meV": 0, "valence_spin_splitting_coefficient_α_eV_Å": "under 0.05", "conduction_spin_splitting_meV": 1}, "ground_state": {"method": "r²SCAN+rVV10", "program": "dft", "energy_above_hull_meV_per_atom": 17, "magnetic_order": "none"}, "notes_on_the_results": {"notes": ["Without the coupling, neither edge is a threefold level that lies clear of the other bands, so no split-off energy is given.", "Spins at the valence edge: the band's two branches lie within 1 meV of each other. Near Γ they have no splitting that is linear in k, or one with a coefficient under 0.05 eV Å. The fit gives about 0.043, which is too small to be resolved here.", "Spins at the conduction edge: the band's two branches lie 1.0 meV apart. The edge lies 0.101 Å⁻¹ from the zone-boundary point k = (0.5, 0, 0), where time reversal makes them meet, and 44 meV lower than the band there. That is more than the splitting, so the edge has been moved by something else, and no linear coefficient describes it.", "The remaining notes are on the crystal's structure and ground state.", "At its size, the gap in r²SCAN+rVV10 is typically 20 to 40% too narrow, by our tests, and can be under half the real one."]}, "run_times": {"this_property": ["r²SCAN single point, 2 runs (8 atoms): 7 s (48 k-points) and 20 s (210 k-points) on 4 vCPUs (Intel Xeon).", "r²SCAN single point with band energies, 2 runs (8 atoms, 48 k-points): 6 s (bands at 17 k-points) and 18 s (bands at 88 k-points) on 4 vCPUs (Intel Xeon).", "r²SCAN+SOC single point with band energies (8 atoms, 48 k-points, with a search for the band edges over many further k-points): 28 s on 16 vCPUs (Intel Xeon).", "Together these used 11 vCPU-minutes."]}}